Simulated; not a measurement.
{"formula": "Ta5Al3C", "space_group": "P6_3/mcm", "property": "plasma frequency and Fermi velocity", "method": {"name": "r²SCAN", "program": "The DFT code and BoltzTraP2 26.3.1", "known_error": "In our tests on 28 metals, its plasma frequencies missed the measured ones by 13% in the median and were mostly too high, most of all in the magnets Fe and FeSn, at 1.7 and 2.6 times the measured."}, "notes": ["BoltzTraP2 interpolated the bands from 1098 irreducible k-points. The sums over the Fermi surface are at 300 K, without spin–orbit coupling. The plasma frequency is Drude's, unscreened. All electrons are taken to have one mean free path λ, which isn't calculated. Correlations that make electrons heavier are left out."], "values": {"plasma_frequency_eV": 2.89, "rms_fermi_velocity_1e5_m_per_s": 4.06, "resistivity_times_mean_free_path_1e-16_ohm_m2": 26.2, "lowest_plasma_frequency_eV": 2.39, "highest_plasma_frequency_eV": 3.68, "resistivity_times_mean_free_path_along_best_axis_1e-16_ohm_m2": 16.9, "resistivity_times_mean_free_path_along_worst_axis_1e-16_ohm_m2": 36.0}, "structure": {"cell": {"a": 7.762, "c": 5.315}, "sites": [["Ta", "4d", "1/3", "2/3", 0], ["Ta", "6g", 0.2323, 0, 0.25], ["Al", "6g", 0.5914, 0, 0.25], ["C", "2b", 0, 0, 0]], "relaxed_in": "r²SCAN", "starting_structure": "a calculated one from the Materials Project"}, "ground_state": {"method": "r²SCAN", "program": "dft", "energy_above_hull_meV_per_atom": 42, "magnetic_order": "none"}, "notes_on_the_results": {"notes": ["The plasma frequency is 2.39 eV in the ab plane and 3.68 along c, with a root mean square of 2.89. On their own k-mesh, these sums have 0.30 states per eV and atom at the Fermi level.", "The resistivity times λ is 36.0 × 10⁻¹⁶ Ω m² in the ab plane and 16.9 along c, with a harmonic mean of 26.2."]}, "run_times": {"this_property": ["r²SCAN single point with band energies, 9 runs (18 atoms, 200 k-points): from 9 s (bands at 35 k-points) to 53 s (bands at 1,098 k-points) on 16 vCPUs (AMD EPYC), summing to 3.3 min.", "BoltzTraP2, band interpolation and Boltzmann transport, 5 runs (18 atoms): from 3 s (7 bands, 35 irreducible k-points) to 13 s (8 bands, 1,098 irreducible k-points) on 4 vCPUs (Intel Xeon), summing to 27 s.", "Together these used 55 vCPU-minutes."]}}